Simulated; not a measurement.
{"formula": "Fe", "space_group": "Fm-3m", "property": "relaxed structure and formation energy", "method": {"name": "r²SCAN", "program": "dft", "known_error": "On elements in our tests, it missed measured volumes by 1.5% on average."}, "notes": ["The hull is built from a list of measured and predicted phases of these elements, in the same method. Most of those were relaxed by a learned potential and then loosely by DFT, which in a few left the potential's cell as it was.", "In our tests the cohesive energies of 22 transition metals missed by 0.4 eV per atom on average, and a compound carries its elements' errors in proportion.", "The states at the Fermi level are averaged over about 0.1 eV.", "A real form can lie above another if it is made at high pressure or temperature. DFT can also misrank two forms, as r²SCAN puts rutile above anatase, and hcp Co above bcc.", "r²SCAN can give a metal moments that are too large, or that the real one lacks, and can choose the wrong order."], "structure": {"cell": {"a": 3.649}, "sites": [["Fe", "4a", 0, 0, 0]], "relaxed_in": "r²SCAN", "before_relaxation": {"source": "a measured one from the Crystallography Open Database", "space_group": "Fm-3m", "cell": {"a": 3.652}, "sites": [["Fe", "4a", 0, 0, 0]]}}, "values": {"formation_energy_eV_per_atom": 0.102, "energy_above_hull_meV_per_atom": 102, "cohesive_energy_eV_per_atom": 4.56, "band_gap_eV": 0.0, "states_at_fermi_level_per_eV_per_atom": 0.76, "unenhanced_sommerfeld_coefficient_mJ_per_K2_per_mol_of_atoms": 1.8, "density_g_per_cm3": 7.64, "volume_Å3_per_atom": 12.14, "magnetic_order": "ferromagnetic", "kind_of_order_is_decided_in_this_method": true, "net_moment_μB_per_formula_unit": 2.81, "dimensions_of_bonding": 3, "is_polar": false, "nearest_neighbours_Å": {"Fe–Fe": 2.58}, "neighbours": {"Fe": "12 Fe at 2.58 Å [cuboctahedron]"}}, "measured": ["Measured at 1347 K: a = 3.652 Å (Proceedings of the Royal Society of London A, 1955; COD 9012709). That crystal was hot, and may have another form when cold. The relaxed one has no thermal expansion. The relaxed volume is 0.2% smaller.", "Measured on Fe (Im-3m): Sommerfeld coefficient 5.02 mJ/(K²·mol of atoms) (low-temperature linear term, rough value).", "Measured on Fe (α, Im-3m): Sommerfeld coefficient 5.02 mJ/(K²·mol of atoms) (low-temperature heat capacity).", "Measured: band gap 0 eV (gamma, metallic, no gap).", "Measured: cohesive energy 95.2 kcal/mol (γ, standard sublimation enthalpy).", "Measured: density 7.65 g/cm³ (γ, fcc, high-temperature phase).", "Measured on Fe (fcc, Fm-3m): saturation moment per atom 2.5 μB (film, metastable fcc, epitaxial, high-spin, lattice constant 3.65 A).", "Measured: volume 11.89 Å³/atom (diffraction).", "Measured: volume 11.58 Å³/atom (diffraction)."], "notes_on_the_results": {"notes": ["DFT reaches this structure both by itself and after a learned potential has taken the relaxation's first steps. No distortion of lower symmetry was looked for, except any that an order of spins or orbitals brings, so the crystal may be unstable against one.", "The formation energy is relative to ferromagnetic bcc Fe.", "Another structure of this formula, a measured one (COD 9006587) in space group Im-3m, lies 102 meV per atom below the crystal. That structure has a formation energy of 0.000 eV per atom and 11.8 Å³ per atom, and is listed with 1 atom in its primitive cell. On its own mesh of k-points, that structure's gap is zero in r²SCAN (a full calculation may find another magnetic order).", "The relaxed crystal is itself among the listed phases, one from the Materials Project, and the Materials Project or the COD lists a sample in its space group."]}, "run_times": {"relaxation_and_ground_state": ["The learned potential PET-OMat, first guess at the structure, which DFT may not use (1 atom): 9 s on 4 vCPUs (AMD EPYC).", "r²SCAN single point, 9 runs: from 1 s (1 atom, 10×10×10 k-mesh, spin-polarised) to 13 s (4 atoms, 1,024 k-points, spin-polarised, light settings) on 4 vCPUs (AMD EPYC), summing to 34 s.", "r²SCAN relaxation, 7 runs (spin-polarised): from 7 s (4 atoms, 768 k-points, 2 steps) to 55 s (2 atoms, 3,528 k-points, 12 steps) on 4 vCPUs (AMD EPYC), summing to 2.5 min.", "r²SCAN relaxation, 2 runs (spin-polarised): 15 s (2 atoms, 8,664 k-points, 7 steps) and 29 s (4 atoms, 4,332 k-points, 8 steps) on 16 vCPUs (AMD EPYC).", "r²SCAN single point with band energies (1 atom, 26×26×26 k-mesh, bands at 467 k-points, spin-polarised): 5 s on 4 vCPUs (AMD EPYC).", "Together these used 25 vCPU-minutes."]}}